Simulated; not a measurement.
{"formula": "Cr7C3", "space_group": "Pnma", "property": "altermagnetism and spin splitting", "method": {"name": "r²SCAN", "program": "dft", "known_error": "Its classing of a given order agreed with a second analysis for all 137 antiferromagnets in our tests, so it is as sure as the calculated order and structure."}, "notes": ["The remaining notes are on the crystal's structure and ground state.", "r²SCAN puts the magnetic metals Cr, Fe and Co too low in energy beside many of their compounds, so one that has been made can seem unstable, most of all where that element is among its competing phases.", "r²SCAN can give a metal moments that are too large, or that the real one lacks, and can choose the wrong order."], "caution": "The crystal's structure or ground state is in some doubt; see the notes after the results.", "structure": {"cell": {"a": 4.514, "b": 6.964, "c": 11.966}, "sites": [["Cr", "4c", 0.0522, 0.25, 0.1233], ["Cr", "4c", 0.2567, 0.25, 0.7029], ["Cr", "4c", 0.2678, 0.25, 0.9159], ["Cr", "8d", 0.0534, 0.0649, 0.3107], ["Cr", "8d", 0.251, 0.0646, 0.5189], ["C", "4c", 0.465, 0.25, 0.0629], ["C", "8d", 0.0374, 0.0328, 0.8476]], "relaxed_in": "r²SCAN", "starting_structure": "a measured one from the Crystallography Open Database"}, "values": {"is_altermagnet": false, "largest_spin_moment_within_a_sphere_μB": 1.34, "best_other_order_less_best_altermagnet_meV_per_magnetic_atom": -1.5}, "ground_state": {"method": "r²SCAN", "program": "dft", "energy_above_hull_meV_per_atom": 76, "magnetic_order": "antiferromagnetic"}, "notes_on_the_results": {"notes": ["In the calculated order, spins are opposed in half of the Cr5–Cr5 pairs at 2.46 Å and in half at 2.48 Å. An element's sites are numbered as they come in the structure. The real crystal's pattern can be another.", "It isn't an altermagnet, since a translation takes one spin's atoms to the other's, which makes the two spins' bands the same at every k-point. Of the orders that were searched, the best altermagnet lies within 4 meV per magnetic atom of it, which is too close to rank.", "The remaining notes are on the crystal's structure and ground state.", "In its magnetic order, a distortion shifts atoms by up to 0.02 Å, which is averaged out in the structure that is given."]}}